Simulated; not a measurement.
{"material": "amorphous Si₅₆Al₂₃Mg₂₁ oxide", "nominal_atomic_percent": {"Al": 8.6, "Mg": 7.85, "O": 62.62, "Si": 20.93}, "how_its_cells_were_made": "The learned potential PET-MAD-S 1.6 cooled 6 melts of about 100 atoms (starting temperature 3800 to 4400 K) at 83 to 97 K/ps, with its pressure corrected to DFT's, to 45% of their starting temperature, and then to 300 K in a few ps. VASP, in r²SCAN+rVV10 without spin, then relaxed each glass's atoms and volume at 0 K. Springs kept the hot anions from pairing. So fast a quench leaves more disorder than a real glass has, and the composition may really crystallise or unmix.", "cell": "Number 3 of 6. One cell's values scatter about the glass's.", "atoms_in_the_cell": {"Al": 10, "Mg": 8, "O": 65, "Si": 21}, "structure": {"method": "A learned potential's quench, last relaxed in r²SCAN+rVV10 by our DFT code.", "cubic_cell_side_angstrom": 11.041, "positions_angstrom": {"Al": [[8.78, 3.6, 0.91], [2.18, 1.28, 6.35], [4.59, 1.31, 1.07], [8.26, 8.1, 2.25], [3.4, 9.63, 2.27], [5.9, 6.31, 10.22], [8.54, 9.36, 10.38], [9.55, 4.24, 3.38], [2.14, 3.21, 4.22], [1.43, 2.58, 9.51]], "Mg": [[7.79, 0.8, 5.09], [6.04, 9.24, 0.78], [9.56, 10.56, 2.4], [1.59, 0.16, 0.33], [4.95, 1.76, 4.43], [4.83, 5.37, 7.75], [3.57, 8.36, 7.1], [3.55, 5.9, 5.17]], "O": [[7.29, 9.55, 9.2], [9.84, 9.28, 9.25], [5.56, 8.64, 7.43], [9.05, 3.65, 4.92], [3.78, 4.56, 1.09], [2.7, 7.79, 5.52], [9.35, 5.56, 8.27], [3.35, 0.08, 1.32], [7.72, 2.3, 0.66], [8.05, 1.96, 6.83], [2.78, 9.37, 8.66], [4.87, 10.52, 9.19], [8.1, 4.46, 2.31], [6.03, 0.26, 0.69], [6.73, 6.18, 8.69], [6.55, 5.84, 0.69], [4.63, 2.44, 2.53], [0.49, 7.05, 1.12], [7.13, 1.16, 9.41], [7.88, 8.32, 0.56], [2.11, 6.63, 10.28], [7.63, 9.66, 2.84], [9.54, 10.34, 6.65], [10.06, 2.99, 2.07], [0.63, 0.78, 5.76], [2.91, 8.3, 1.26], [0.13, 0.44, 1.83], [8.38, 3.33, 8.97], [9.44, 4.71, 10.83], [2.58, 3.82, 9.85], [1.33, 5.23, 7.88], [5.24, 6.52, 6.03], [0.93, 7.69, 8.29], [10.95, 3.39, 9.08], [3.51, 4.48, 6.61], [4.85, 4.97, 9.76], [1.15, 9.15, 10.62], [7.37, 6.86, 3.0], [3.29, 4.48, 3.71], [6.07, 0.13, 4.32], [5.63, 4.9, 2.99], [0.91, 2.1, 0.19], [8.57, 10.88, 0.3], [1.23, 4.01, 5.48], [0.36, 9.3, 5.13], [3.46, 6.75, 8.11], [2.43, 0.82, 9.62], [1.88, 2.56, 7.59], [9.58, 0.89, 8.7], [5.4, 8.09, 10.18], [0.62, 10.44, 8.18], [4.61, 2.46, 10.82], [1.42, 2.64, 2.78], [1.21, 7.42, 3.55], [6.64, 2.61, 4.95], [7.79, 7.18, 6.62], [3.37, 0.24, 7.11], [2.55, 9.74, 3.75], [9.49, 0.13, 4.29], [7.32, 4.59, 6.75], [9.93, 8.38, 2.6], [5.13, 9.28, 2.58], [3.1, 1.96, 5.01], [10.33, 5.74, 3.13], [6.34, 8.69, 4.95]], "Si": [[1.97, 4.08, 6.92], [7.75, 3.34, 5.82], [1.99, 6.47, 8.66], [7.9, 5.87, 7.62], [0.38, 2.06, 1.73], [6.3, 7.7, 6.21], [8.27, 1.83, 8.47], [1.17, 9.13, 8.96], [6.25, 9.7, 3.7], [7.37, 0.92, 11.02], [10.04, 10.49, 8.18], [1.73, 7.73, 0.35], [3.95, 3.91, 10.62], [3.37, 10.93, 8.68], [10.98, 7.1, 2.64], [5.77, 9.18, 8.99], [6.88, 5.56, 2.22], [10.6, 10.7, 5.39], [9.68, 4.29, 9.29], [4.32, 4.07, 2.52], [1.71, 8.61, 4.53]]}}, "density": {"method": "The volume that VASP's r²SCAN+rVV10 gave after the learned potential's quench.", "known_error": "It was 4% from the measured density (root mean square) in 45 oxide glasses and dense films.", "g_per_cm3": 2.58}, "thermal_conductivity": {"method": "Calculated by the harmonic theory of Allen and Feldman, in r²SCAN+rVV10 without spin, by our plane-wave PAW DFT code. That relaxed the cell's atoms again at its volume, to 0.003 eV/Å, and found its force constants by perturbation theory, at 500 eV and Γ. They were interpolated to 4×4×4 wavevectors, with the long-ranged forces of the Born charges. A mode's diffusivity sums its couplings to the others by the heat flux, and we gave that sum's delta function a Gaussian's standard deviation of 1.4 meV, which is four spacings of the lower half of the modes. The modes have Bose–Einstein statistics, and the structure is frozen at every temperature. Anharmonicity, the long free paths of sound waves, any electrons' heat and a film's interfaces are left out.", "known_error": "It usually reads low, and it failed its check on films. For about 55 bulk oxide glasses at room temperature, it gave a median 0.8 of the measured value, and 0.65 to 1.1 for eight in ten. About a quarter of those were measured as diffusivities, which we multiplied by our own heat capacities. For 19 oxide and nitride films the median was 0.8 too, but that range was 0.5 to 1.6, and it predicted the changes between one laboratory's films no better than assuming none. In–Zn and In–Ga–Zn oxides read 0.45 to 0.75, and no oxide of Hf or Zr could be checked. Other temperatures are nearly unchecked, and the cold values can be much lower still, as Si₃N₄'s was at 100 K.", "cautions": ["Some of these results are doubtful; see the notes after them."], "at_300_k_w_per_m_k": 0.989, "along_x_y_and_z_at_300_k_w_per_m_k": [0.926, 0.927, 1.11], "by_temperature_w_per_m_k": {"100 K": 0.47, "150 K": 0.672, "200 K": 0.814, "250 K": 0.915, "300 K": 0.989, "400 K": 1.09, "500 K": 1.15, "600 K": 1.19}, "notes_on_the_results": {"cautions": ["In this cell, some interpolated modes away from Γ are imaginary, and are left out."]}}, "dielectric_response": {"method": "Perturbation theory in r²SCAN+rVV10 by our DFT code, on a shifted 2×2×2 mesh, with the ions' part from the harmonic modes at Γ. One soft mode can dominate that part in a cell.", "known_error": "These weren't themselves checked against measurements. In 356 oxide cells both constants were a median 2% above those of a method in VASP, whose static constant erred by about 25% against measured oxides. That one was 1.6 to 1.8 times too high for five of nine films with much La or Zr, and only 0.4 to 0.6 of the four highest measured constants, those of Nb₂O₅, SrTa₂O₆, LaLuO₃ and a bismuth borate.", "electronic_dielectric_constant": 2.41, "static_dielectric_constant": 6.02, "mean_born_charges_e": {"Al": 2.68, "Mg": 2.03, "O": -1.67, "Si": 3.12}}, "run_times": ["r²SCAN+rVV10 relaxation, perturbation theory with a field and Allen–Feldman sums in our DFT code (104 atoms): 419 s on 16 vCPUs (AMD EPYC)."]}